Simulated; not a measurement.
{"formula": "HfRh", "space_group": "Pm-3m", "property": "sound and Debye temperature", "units": {"longitudinal speed of sound": "km/s", "transverse speed of sound": "km/s", "Debye temperature": "K"}, "notes": ["The starting structure is a measured one from the Crystallography Open Database, with 2 atoms in the primitive cell.", "Each ground state has the lowest of a few collinear magnetic orders, which needn't be the real crystal's.", "A method without structure_from relaxed the crystal itself. Its time sums all of its runs on this crystal, with any search of magnetic orders. A method with structure_from starts from that ground state, whose runs its time leaves out, and so does one with relaxed_again_from, which then relaxes the crystal by its own method. Runs on elements and free atoms, which many crystals share, are mostly left out too. Machines differ, so like runs' times can differ severalfold. K-points are counted before symmetry."], "calculated": {"the local density approximation": [{"method": "LDA, from the elastic constants", "program": "our DFT code", "structure_from": "LDA", "calculation": "Christoffel's equation for sound", "values": {"longitudinal speed of sound": 4.07, "transverse speed of sound": 1.21, "Debye temperature": 133}, "vCPU_hours": 0.053, "longest_run": "Our DFT code, LDA relaxation in a fixed cell for the elastic constants (2 atoms, 25×25×25 k-mesh, 1 step): 7 s on 16 vCPUs (AMD EPYC)"}], "GGAs": [{"method": "AM05, from the elastic constants", "program": "VASP 6.6.1", "structure_from": "AM05", "calculation": "Christoffel's equation for sound", "values": {"longitudinal speed of sound": 4.04, "transverse speed of sound": 1.28, "Debye temperature": 151}}, {"method": "BLYP, from the elastic constants", "program": "our DFT code", "structure_from": "BLYP", "calculation": "Christoffel's equation for sound", "values": {"longitudinal speed of sound": 3.89, "transverse speed of sound": 1.36, "Debye temperature": 172}, "vCPU_hours": 0.071, "longest_run": "Our DFT code, BLYP relaxation in a fixed cell for the elastic constants (2 atoms, 25×25×25 k-mesh, 1 step): 8 s on 16 vCPUs (AMD EPYC)"}, {"method": "PBE, from the elastic constants", "program": "our DFT code", "structure_from": "PBE", "calculation": "Christoffel's equation for sound", "values": {"longitudinal speed of sound": 3.97, "transverse speed of sound": 1.35, "Debye temperature": 167}, "vCPU_hours": 0.053, "longest_run": "Our DFT code, PBE relaxation in a fixed cell for the elastic constants (2 atoms, 25×25×25 k-mesh, 1 step): 6 s on 16 vCPUs (AMD EPYC)"}, {"method": "PBEsol, from the elastic constants", "program": "our DFT code", "structure_from": "PBEsol", "calculation": "Christoffel's equation for sound", "values": {"longitudinal speed of sound": 4.02, "transverse speed of sound": 1.27, "Debye temperature": 147}, "vCPU_hours": 0.053, "longest_run": "Our DFT code, PBEsol relaxation in a fixed cell for the elastic constants (2 atoms, 25×25×25 k-mesh, 1 step): 6 s on 16 vCPUs (AMD EPYC)"}, {"method": "revPBE, from the elastic constants", "program": "our DFT code", "structure_from": "revPBE", "calculation": "Christoffel's equation for sound", "values": {"longitudinal speed of sound": 3.94, "transverse speed of sound": 1.39, "Debye temperature": 173}, "vCPU_hours": 0.071, "longest_run": "Our DFT code, revPBE relaxation in a fixed cell for the elastic constants (2 atoms, 25×25×25 k-mesh, 1 step): 11 s on 16 vCPUs (Intel Xeon)"}, {"method": "RPBE, from the elastic constants", "program": "our DFT code", "structure_from": "RPBE", "calculation": "Christoffel's equation for sound", "values": {"longitudinal speed of sound": 3.93, "transverse speed of sound": 1.41, "Debye temperature": 175}, "vCPU_hours": 0.062, "longest_run": "Our DFT code, RPBE relaxation in a fixed cell for the elastic constants (2 atoms, 25×25×25 k-mesh, 1 step): 8 s on 16 vCPUs (AMD EPYC)"}], "GGAs with dispersion forces": [{"method": "BEEF-vdW, from the elastic constants", "program": "VASP 6.6.1", "structure_from": "BEEF-vdW", "calculation": "Christoffel's equation for sound", "values": {"longitudinal speed of sound": 3.99, "transverse speed of sound": 1.42, "Debye temperature": 177}}, {"method": "optB86b-vdW, from the elastic constants", "program": "VASP 6.6.1", "structure_from": "optB86b-vdW", "calculation": "Christoffel's equation for sound", "values": {"longitudinal speed of sound": 4.04, "transverse speed of sound": 1.32, "Debye temperature": 161}}, {"method": "optB88-vdW, from the elastic constants", "program": "VASP 6.6.1", "structure_from": "optB88-vdW", "calculation": "Christoffel's equation for sound", "values": {"longitudinal speed of sound": 4.01, "transverse speed of sound": 1.34, "Debye temperature": 167}}, {"method": "PBE+D3, from the elastic constants", "program": "our DFT code", "structure_from": "PBE+D3", "calculation": "Christoffel's equation for sound", "values": {"longitudinal speed of sound": 4.02, "transverse speed of sound": 1.33, "Debye temperature": 158}, "vCPU_hours": 0.036, "longest_run": "Our DFT code, PBE+D3 relaxation in a fixed cell for the elastic constants (2 atoms, 25×25×25 k-mesh, 1 step): 4 s on 16 vCPUs (AMD EPYC)"}, {"method": "rev-vdW-DF2, from the elastic constants", "program": "VASP 6.6.1", "structure_from": "rev-vdW-DF2", "calculation": "Christoffel's equation for sound", "values": {"longitudinal speed of sound": 4.02, "transverse speed of sound": 1.32, "Debye temperature": 162}}, {"method": "revPBE+D3, from the elastic constants", "program": "our DFT code", "structure_from": "revPBE+D3", "calculation": "Christoffel's equation for sound", "values": {"longitudinal speed of sound": 4.04, "transverse speed of sound": 1.35, "Debye temperature": 159}, "vCPU_hours": 0.067, "longest_run": "Our DFT code, revPBE+D3 relaxation in a fixed cell for the elastic constants (2 atoms, 25×25×25 k-mesh, 1 step): 8 s on 16 vCPUs (AMD EPYC)"}, {"method": "rVV10, from the elastic constants", "program": "VASP 6.6.1", "structure_from": "rVV10", "calculation": "Christoffel's equation for sound", "values": {"longitudinal speed of sound": 4.01, "transverse speed of sound": 1.39, "Debye temperature": 171}}, {"method": "vdW-DF-cx, from the elastic constants", "program": "VASP 6.6.1", "structure_from": "vdW-DF-cx", "calculation": "Christoffel's equation for sound", "values": {"longitudinal speed of sound": 4.05, "transverse speed of sound": 1.3, "Debye temperature": 155}}, {"method": "vdW-DF2, from the elastic constants", "program": "VASP 6.6.1", "structure_from": "vdW-DF2", "calculation": "Christoffel's equation for sound", "values": {"longitudinal speed of sound": 3.88, "transverse speed of sound": 1.4, "Debye temperature": 174}}, {"method": "vdW-DF3-opt2, from the elastic constants", "program": "VASP 6.6.1", "structure_from": "vdW-DF3-opt2", "calculation": "Christoffel's equation for sound", "values": {"longitudinal speed of sound": 4.03, "transverse speed of sound": 1.31, "Debye temperature": 160}}], "meta-GGAs": [{"method": "r²SCAN+D4, from the elastic constants", "program": "our DFT code", "structure_from": "r²SCAN+D4", "calculation": "Christoffel's equation for sound", "values": {"longitudinal speed of sound": 4.0, "transverse speed of sound": 1.2, "Debye temperature": 132}, "vCPU_hours": 0.16, "longest_run": "Our DFT code, r²SCAN+D4 relaxation in a fixed cell for the elastic constants (2 atoms, 25×25×25 k-mesh, 1 step): 21 s on 16 vCPUs (Intel Xeon)"}, {"method": "r²SCAN, from the elastic constants", "program": "our DFT code", "structure_from": "r²SCAN", "calculation": "Christoffel's equation for sound", "values": {"longitudinal speed of sound": 4.0, "transverse speed of sound": 1.22, "Debye temperature": 139}, "vCPU_hours": 0.22, "longest_run": "Our DFT code, r²SCAN relaxation in a fixed cell for the elastic constants (2 atoms, 25×25×25 k-mesh, 1 step): 26 s on 16 vCPUs (Intel Xeon)"}, {"method": "r²SCAN, from the elastic constants", "program": "VASP 6.6.1", "structure_from": "r²SCAN", "calculation": "Christoffel's equation for sound", "values": {"longitudinal speed of sound": 4.01, "transverse speed of sound": 1.21, "Debye temperature": 138}}], "hybrid functionals": [{"method": "r²SCAN0, from the polycrystal's moduli", "program": "our DFT code", "structure_from": "r²SCAN0", "calculation": "small strains in a hybrid", "magnetic_order_of_its_ground_state": "ferromagnetic", "notes": ["With unscreened exchange a metal's shear constants may be further off."], "caution": "Some of these results are doubtful; see the notes after them.", "values": {"Debye temperature": 314}, "vCPU_hours": 21, "longest_run": "Our DFT code, r²SCAN0 single point for the elastic constants (2 atoms, 2,048 k-points, spin-polarised): 28 min on 16 vCPUs (Intel Xeon)", "notes_on_the_results": {"notes": ["Our DFT code strained the relaxed crystal in r²SCAN0. Its largest moment is 0.91 μB. Its stresses are corrected for a coarse k-mesh by runs of r²SCAN.", "r²SCAN has next to no gap there, so that correction is rough.", "With 2,048 k-points on the coarse mesh in place of 1,372, the bulk and shear moduli are 182 and 85.3 GPa, and single strains' stiffnesses move by up to 19%."]}}]}, "without_a_value": [{"methods": ["small strains in HSE06, on HSE06 in our DFT code"], "why": "It ran, and gave no value of this that we count. Its report says: There are no reliable elastic constants in HSE06. By its stresses some strain costs next to nothing, or lowers the energy. That shows little in a magnet with next to no gap, since in our tests this calculation made 3 of 14 such crystals seem unstable, bcc Fe and fcc Ni among them."}, {"methods": ["small strains in HSE06, on HSE06+D3 in our DFT code"], "why": "It ran, and gave no value of this that we count. Its report says: There are no reliable elastic constants in HSE06+D3. A strained cell lies 1.3 meV per atom lower than it would if its stress were linear in the strain, so the stresses give no reliable elastic constants. That can happen where a strain lets an open shell's orbitals or spins settle into another state, or where the crystal is near an instability."}, {"methods": ["Christoffel's equation for sound, on r²SCAN+rVV10 in our DFT code"], "why": "It ran, and gave no value of this that we count. Its report says: Hill's mean would give a bulk modulus of 195 GPa and a shear modulus of 19.1 GPa. Those may be far off, and don't count as results, since a strain in the proportions ε₁ = ε₂ = −0.5, ε₃ = 1 costs too little to tell whether the crystal is mechanically stable."}, {"methods": ["Christoffel's equation for sound, on r²SCAN+D3 in our DFT code"], "why": "It ran, and gave no value of this that we count. Its report says: Hill's mean would give a bulk modulus of 195 GPa and a shear modulus of 19.6 GPa. Those may be far off, and don't count as results, since a strain in the proportions ε₁ = ε₂ = −0.5, ε₃ = 1 costs too little to tell whether the crystal is mechanically stable."}, {"methods": ["Christoffel's equation for sound, on LAK in VASP"], "why": "It ran, and gave no value of this that we count. Its report says: No moduli are given, since a strain in the proportions ε₁ = ε₂ = −0.5, ε₃ = 1 costs too little to tell whether the crystal is mechanically stable."}, {"methods": ["small strains in a hybrid, on HSEsol in our DFT code"], "why": "It ran, and gave no value of this that we count. Its report says: There are no reliable elastic constants in HSEsol. A strained cell lies 1.3 meV per atom lower than it would if its stress were linear in the strain, so the stresses give no reliable elastic constants. That can happen where a strain lets an open shell's orbitals or spins settle into another state, or where the crystal is near an instability."}, {"methods": ["small strains in a hybrid, on PBE0 in our DFT code"], "why": "It ran, and gave no value of this that we count. Its report says: There are no reliable elastic constants in PBE0. By its stresses some strain costs next to nothing, or lowers the energy. That shows little in a magnet with next to no gap, since in our tests of HSE06 this calculation made 3 of 14 such crystals seem unstable, bcc Fe and fcc Ni among them."}, {"methods": ["small strains in a hybrid, on B3LYP in our DFT code"], "why": "It ran, and gave no value of this that we count. Its report says: There are no reliable elastic constants in B3LYP. A strained cell lies 1.2 meV per atom lower than it would if its stress were linear in the strain, so the stresses give no reliable elastic constants. That can happen where a strain lets an open shell's orbitals or spins settle into another state, or where the crystal is near an instability."}, {"methods": ["small strains in a hybrid, on r²SCANh in our DFT code"], "why": "It ran, and gave no value of this that we count. Its report says: There are no reliable elastic constants in r²SCANh. By its stresses some strain costs next to nothing, or lowers the energy. That shows little in a magnet with next to no gap, since in our tests of HSE06 this calculation made 3 of 14 such crystals seem unstable, bcc Fe and fcc Ni among them."}, {"methods": ["Christoffel's equation for sound, on SCAN in VASP", "Christoffel's equation for sound, on MS2 in VASP"], "why": "It ran, and gave no value of this that we count. Its report says: The crystal is mechanically unstable, and has no moduli: a strain in the proportions ε₁ = ε₂ = −0.5, ε₃ = 1 lowers its energy."}, {"methods": ["Christoffel's equation for sound, on revTPSS in VASP"], "why": "It ran, and gave no value of this that we count. Its report says: Hill's mean would give a bulk modulus of 197 GPa and a shear modulus of 21.2 GPa. Those may be far off, and don't count as results, since a strain in the proportions ε₁ = ε₂ = −0.5, ε₃ = 1 costs too little to tell whether the crystal is mechanically stable."}, {"methods": ["Christoffel's equation for sound, on OFR2 in VASP"], "why": "It ran, and gave no value of this that we count. Its report says: Hill's mean would give a bulk modulus of 196 GPa and a shear modulus of 18.8 GPa. Those may be far off, and don't count as results, since a strain in the proportions ε₁ = ε₂ = −0.5, ε₃ = 1 costs too little to tell whether the crystal is mechanically stable."}]}